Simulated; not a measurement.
{"formula": "YbTaO4", "space_group": "P2/c", "property": "surface energy and band edges", "of": {"face": "(0 0 1)", "termination": "half a plane of O, with O at 0.53 Å, YbTa at 1.34 Å, O at 2.16 Å and 2 O at 2.65 Å beneath it as cut"}, "method": {"name": "r²SCAN on a slab, with HSE06 for the band edges that are marked so", "program": "dft", "known_error": "Magnets with a gap are untested, and on ten faces of other crystals ionisation energies were on average 0.8 eV too low in r²SCAN and 0.4 eV off in HSE06, and up to 1.7 and 1.1 too low."}, "notes": ["The slab was started in the crystal's magnetic order, and no other was tried at the face.", "Its f electrons can settle in other orbitals than the crystal's, which isn't checked directly. In our tests that moved a metal's surface energy by about 0.1 J/m², and made an oxide's far too high.", "The band edges are the crystal's own, and leave out the face's states in the gap.", "The moments are sizes, for each element's outermost atoms, however deep those lie. Each is within a sphere whose radius is about 0.4 of its atom's shortest bond, so a change in that bond at the face changes the value by that alone.", "The cut leaves half of one plane on each side, and a face that ends in a whole plane can have very different values.", "The cut breaks 14.6 Yb–O (2.26 to 2.49 Å) and 7.3 Ta–O (1.98 Å) bonds per nm², for the two new faces together.", "The slab's atoms weren't shaken in DFT, so any distortion that orders the orbitals at the face may have been missed. In our tests with a U on six faces whose ions have a choice of orbitals, shaking lowered two surface energies, by 12 and 23%.", "The slab is bare and stoichiometric. A learned potential (PET-OMat) chose its cut and starting positions, from which r²SCAN relaxed it, with its middle held. A reconstruction may have been missed.", "The remaining notes are on the crystal's structure and ground state.", "r²SCAN binds trivalent Yb too weakly, by about 0.6 eV for each Yb atom beyond its usual error, and divalent YbCl₂ by 0.4, in our tests against measurement. It also puts Yb's filled 4f levels too high, which narrows the gap of a compound of divalent Yb or closes it.", "Beside the open 4f shell of trivalent Ce, Eu or Yb, the gap in r²SCAN usually opens at the 4f levels, and was 4 to 8 times too narrow in our tests on five oxides.", "With spin–orbit coupling a gap in r²SCAN is usually too narrow, so it needn't be nearer the real one than the gap without.", "r²SCAN can choose the wrong magnetic order, or give one to a crystal that really has none."], "caution": "Some of these results are doubtful; see the notes after them.", "values": {"surface_energy_J_per_m2": 1.28, "ionisation_energy_eV": 7.84, "electron_affinity_eV": 6.9, "ionisation_energy_hse06_eV": 8.82, "electron_affinity_hse06_eV": 4.21, "gap_at_face_eV": 0.51, "filled_surface_states_above_valence_top_eV": 0.24, "empty_surface_states_below_conduction_bottom_eV": 0.19, "tensile_surface_stress_averaged_over_directions_N_per_m": 3.5, "outer_atoms_move_out_from_slab_middle_A": {"O": -0.28}, "moment_within_spheres_of_topmost_atoms_μB": {"Yb": 0.89}, "their_moment_within_spheres_in_the_crystal_μB": {"Yb": 0.94}}, "structure": {"cell": {"a": 5.073, "b": 5.389, "c": 5.248, "beta": 96.17}, "sites": [["Yb", "2e", 0, 0.2346, 0.25], ["Ta", "2f", 0.5, 0.6994, 0.25], ["O", "4g", 0.2502, 0.0778, 0.5942], ["O", "4g", 0.2656, 0.4379, 0.9923]], "relaxed_in": "r²SCAN", "starting_structure": "a calculated one from the Materials Project", "slab": {"atoms": 48, "thickness_A": 20.9, "surface_cell": {"a": 5.07, "b": 5.39, "gamma": 90.0}}}, "ground_state": {"method": "r²SCAN", "program": "dft", "energy_above_hull_meV_per_atom": 0, "magnetic_order": "ferromagnetic", "kind_of_order_is_decided_in_this_method": false}, "notes_on_the_results": {"notes": ["Relaxing moves O atoms by up to 1.9 Å, so the values are of a face that has rearranged, and may no longer end as it was cut.", "The values leave out spin–orbit coupling, which takes the crystal's gap from 0.94 to 0.78 eV, and can move both band edges.", "The remaining notes are on the crystal's structure and ground state.", "The magnetic order is undecided, since the lowest states are too close to rank with confidence.", "The gap depends on the order: in r²SCAN and on the same k-points, another state, with opposed spins and no net moment, has a gap that is 0.11 eV wider."]}, "run_times": {"this_property": ["The learned potential PET-OMat, first guess at the structure, which DFT may not use (12 atoms): 11 s on 4 vCPUs (Intel Xeon).", "The learned potential PET-OMat, screening and relaxations of candidate slabs, 3 runs (at most 96 atoms): from 96 s (1 face) to 5.5 min (12 faces) on 16 vCPUs (AMD EPYC), summing to 9.8 min.", "r²SCAN relaxation in a fixed cell (24 atoms, 25 k-points, spin-polarised, cell with vacuum, 9 steps): 72 s on 4 vCPUs (AMD EPYC 9R45).", "r²SCAN relaxation in a fixed cell, 4 runs (spin-polarised, cell with vacuum): from 91 s (36 atoms, 25 k-points, 5 steps) to 2.5 min (36 atoms, 25 k-points, 12 steps) on 16 vCPUs, summing to 7.7 min.", "r²SCAN relaxation in a fixed cell (48 atoms, 12 k-points, spin-polarised, cell with vacuum, 8 steps): 6 s on one H100 GPU.", "r²SCAN single point, 3 runs (spin-polarised): from 16 s (12 atoms, 252 k-points) to 2.6 min (24 atoms, 36 k-points, cell with vacuum) on 4 vCPUs, summing to 3.9 min.", "r²SCAN single point, 9 runs (spin-polarised): from 14 s (12 atoms, 252 k-points) to 1.7 min (72 atoms, 20 k-points, cell with vacuum) on 16 vCPUs, summing to 7.5 min.", "r²SCAN single point with band energies, 3 runs (spin-polarised, cell with vacuum): from 73 s (36 atoms, 36 k-points, bands at 38 k-points) to 2.3 min (72 atoms, 20 k-points, bands at 20 k-points) on 16 vCPUs (AMD EPYC), summing to 5.7 min.", "r²SCAN single point with band energies, 2 runs (12 atoms, bands at 1 k-point, spin-polarised): 22 s (54 k-points) and 30 s (126 k-points) on 4 vCPUs (Intel Xeon).", "HSE06 single point with band energies (12 atoms, 54 k-points, bands at 7 k-points, spin-polarised): 3.4 min on 16 vCPUs (AMD EPYC).", "HSE06 single point, with its SCF unconverged, 3 runs (spin-polarised, cell with vacuum): from 3.3 min (24 atoms, 16 k-points) to 7.5 min (48 atoms, 9 k-points) on 16 vCPUs (AMD EPYC), summing to 17 min.", "HSE06 single point, 3 runs (spin-polarised, cell with vacuum): from 27 min (24 atoms, 16 k-points) to 5.1 h (48 atoms, 9 k-points) on 16 vCPUs, summing to 7.1 h.", "Together these used 127 vCPU-hours and 6 s of an H100.", "These runs were for 3 cuts of its faces together."]}}